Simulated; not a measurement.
{"guest": "B", "face": "C54-TiSi₂(131)", "about": "B in place of Si, from the face inwards. That bears on whether it gathers at the face of a growing film of TiSi2, or is buried in it. The face was cut from the crystal with a = 4.81, b = 8.27, c = 8.54 Å, with Si and Ti outermost.", "method": "Plane-wave PAW DFT in VASP 6.6.1, with its usual datasets at 450 eV. rev-vdW-DF2 made the structures, from the proposals of the learned potential PET-MAD. RPBE, BEEF-vdW and r²SCAN+rVV10 are single points on those, with all lengths scaled to each one's own lattice. The face is an ideal one, in a small cell with no other defect, and energies are electronic unless they say otherwise. The slab is Ti20Si40, 9.8 Å thick with its lowest 18 atoms held, in a cell of 0.74 nm² by 23.3 Å. Its k-mesh is 3×2 shifted for structures and 4×4 shifted for energies, which are extrapolated from a Gaussian smearing of 0.2 eV, and have a dipole correction. The slab's runs have no spin, and each state was tested for a magnet from one start in rev-vdW-DF2. Against rev-vdW-DF2's, lengths are +0.7% in RPBE, -0.1% in BEEF-vdW, -0.4% in r²SCAN+rVV10. The guest is counted from BH3 less 3/2 H2, in the gas, and the atom that it replaces from solid Si, which needn't be in equilibrium with this compound.", "search": "One Si atom was replaced in each of 4 of its planes. At each site, PET-MAD relaxed 32 starts up to 1.5 Å off the site, and DFT the lowest one or two that stayed within 2.4 Å of it and left the other atoms on theirs. Any structure in which whole planes of the film had slid was set aside, even if lower, since these values are for the unfaulted film. The guest may be lower between the atoms, on top of the face, or where a neighbour has filled the site, none of which is sought here, and nor is any barrier.", "known_errors": ["Our check against measurements, mostly quoted ones, had only lone atoms in pure metals, with no halogen and only two on a lattice site. It added the interstitials' zero-point energies. For the deepest H's energy against the enthalpy of solution in the bulk, in 14 cases (H), rev-vdW-DF2 was off by a mean 0.11 eV (24% of their mean size), and by 21% in the changes between them, which met our mark. The first figure is 42% in RPBE, 52% in BEEF-vdW and 23% in r²SCAN+rVV10. For the face's state against the deepest, beside the enthalpy of segregation, in 15 cases (C, S, Si and H), rev-vdW-DF2 was off by a mean 0.29 eV (23% of their mean size), and by 56% in the changes between them, which missed our mark. The first figure is 25% in RPBE, 25% in BEEF-vdW and 30% in r²SCAN+rVV10. Those on a lattice site were off by 0.70 eV (50%) and 0.75 eV (79%), against measurements that we had marked beforehand as weak.", "In random samples, the differences between a case's states and tops moved by a mean 0.01 eV (1% of their mean size) and at most 0.10 eV, in 174 cases, with two more k-points each way in rev-vdW-DF2. Lone atoms' formation energies then moved by a mean 0.01 eV (1% of their mean size) and at most 0.14 eV, in 171 cases. The Bader charges' grid wasn't tested.", "Our DFT code, a second code with its own datasets, differed on the energies between states and tops by a mean 0.02 eV (1% of their mean size) and at most 0.14 eV, in 122 cases, and in r²SCAN+rVV10 by a mean 0.02 eV (1% of their mean size) and at most 0.15 eV, in 122 cases. It didn't repeat the formation energies.", "On lattice sites, a larger slab moved those differences in rev-vdW-DF2 by a mean 0.11 eV (13% of their mean size) and at most 0.53 eV, in 18 cases, and the formation energies by a mean 0.09 eV (5% of their mean size) and at most 0.59 eV, in 20 cases.", "Between the atoms, a larger slab moved those differences in rev-vdW-DF2 by a mean 0.08 eV (4% of their mean size) and at most 0.37 eV, in 9 cases, and the formation energies by a mean 0.05 eV (4% of their mean size) and at most 0.20 eV, in 9 cases.", "With three times the starts, on the same potential, 1 of 119 states and 1 of 15 tops were new or over 0.05 eV lower."], "sites": [{"site_under_the_outermost_atoms_Å": 0.0, "the_guest_lies": "beside or over the vacancy, rather than in it", "formation_energy_eV": {"rev-vdW-DF2": -0.14, "RPBE": 0.01, "BEEF-vdW": -0.07, "r²SCAN+rVV10": -0.18, "range": "0.19 eV, of values near zero", "signs": "too near zero to tell"}, "energy_over_that_at_4.6_Å_eV": {"rev-vdW-DF2": -0.73, "RPBE": -0.84, "BEEF-vdW": -0.86, "r²SCAN+rVV10": -0.9, "range": "0.17 eV, 20% of their mean size", "signs": "agree"}, "in_rev-vdW-DF2": {"move_off_the_site_Å": 1.35, "height_over_the_clean_face's_outermost_atoms_Å": -1.12, "nearest_neighbours_Å": {"Si": [2.02, 2.08, 2.15], "Ti": [2.41, 2.41]}, "bader_charge_e": -1.59, "largest_move_of_a_film_atom_Å": 0.25, "it_and_its_neighbours_Å": "B 0.00 0.00 -1.12; Si 0.92 1.15 -2.51; Si 0.84 -1.77 -0.43; Si -0.58 -1.10 -2.87; Ti 2.18 0.32 -0.15; Ti -1.88 1.01 -2.24"}}, {"site_under_the_outermost_atoms_Å": 0.5, "the_guest_lies": "in the site", "formation_energy_eV": {"rev-vdW-DF2": -0.26, "RPBE": -0.07, "BEEF-vdW": -0.17, "r²SCAN+rVV10": -0.27, "range": "0.20 eV, 104% of their mean size", "signs": "agree"}, "energy_over_that_at_4.6_Å_eV": {"rev-vdW-DF2": -0.86, "RPBE": -0.92, "BEEF-vdW": -0.95, "r²SCAN+rVV10": -0.98, "range": "0.12 eV, 13% of their mean size", "signs": "agree"}, "in_rev-vdW-DF2": {"move_off_the_site_Å": 0.62, "height_over_the_clean_face's_outermost_atoms_Å": -0.97, "nearest_neighbours_Å": {"Si": [2.04, 2.13, 2.23], "Ti": [2.38, 2.4, 2.42]}, "bader_charge_e": -1.32, "largest_move_of_a_film_atom_Å": 1.46, "it_and_its_neighbours_Å": "B 0.00 0.00 -0.97; Si -1.39 -1.32 -0.29; Si 1.01 1.67 -0.10; Si 1.05 0.29 -2.92; Ti -1.65 1.51 -0.16; Ti 2.35 -0.41 -0.66; Ti 0.37 -2.04 -2.21"}}, {"site_under_the_outermost_atoms_Å": 2.8, "the_guest_lies": "in the site", "formation_energy_eV": {"rev-vdW-DF2": 0.39, "RPBE": 0.65, "BEEF-vdW": 0.55, "r²SCAN+rVV10": 0.49, "range": "0.26 eV, 50% of their mean size", "signs": "agree"}, "energy_over_that_at_4.6_Å_eV": {"rev-vdW-DF2": -0.2, "RPBE": -0.21, "BEEF-vdW": -0.23, "r²SCAN+rVV10": -0.23, "range": "0.03 eV, 14% of their mean size", "signs": "agree"}, "in_rev-vdW-DF2": {"move_off_the_site_Å": 0.07, "height_over_the_clean_face's_outermost_atoms_Å": -2.88, "nearest_neighbours_Å": {"Si": [2.17, 2.35, 2.52], "Ti": [2.47, 2.48]}, "bader_charge_e": -0.97, "largest_move_of_a_film_atom_Å": 0.5, "it_and_its_neighbours_Å": "B 0.00 0.00 -2.88; Si 1.05 -0.55 -1.06; Si 1.24 1.93 -2.40; Ti -1.38 1.98 -2.34; Ti 0.67 -1.71 -4.54; Si -0.76 -2.36 -2.41"}}, {"site_under_the_outermost_atoms_Å": 4.6, "the_guest_lies": "in the site", "formation_energy_eV": {"rev-vdW-DF2": 0.59, "RPBE": 0.85, "BEEF-vdW": 0.78, "r²SCAN+rVV10": 0.72, "range": "0.26 eV, 35% of their mean size", "signs": "agree"}, "in_rev-vdW-DF2": {"move_off_the_site_Å": 0.04, "height_over_the_clean_face's_outermost_atoms_Å": -4.6, "nearest_neighbours_Å": {"Si": [2.31, 2.41, 2.6, 2.7, 2.76], "Ti": [2.48, 2.48, 2.72, 2.72, 2.78]}, "bader_charge_e": -0.84, "largest_move_of_a_film_atom_Å": 0.22, "it_and_its_neighbours_Å": "B 0.00 0.00 -4.60; Si -0.60 1.60 -3.04; Si 1.30 -1.95 -5.14; Ti -1.32 -2.02 -5.16; Ti 0.72 2.30 -5.17; Si 1.31 -0.66 -2.45; Si -2.70 0.02 -4.61; Ti -1.34 0.62 -6.88; Ti -1.38 -0.67 -2.36; Si 1.37 0.61 -6.91; Ti 2.78 0.00 -4.62"}}], "doubts": ["Some of these results are doubtful; see the notes after them."], "notes_on_the_results": {"doubts": ["The state at 0.5 Å has one of the film's atoms 1.5 Å off its site, so its energy includes that rearrangement."]}, "run_times": ["rev-vdW-DF2 single points on a crystal at several volumes in VASP, 2 runs (2 to 6 atoms): 395 to 784 s each on 16 vCPUs (AMD EPYC).", "RPBE single points on a crystal at several volumes in VASP, 2 runs (2 to 6 atoms): 23 to 281 s each on 16 vCPUs (AMD EPYC).", "BEEF-vdW single points on a crystal at several volumes in VASP, 2 runs (2 to 6 atoms): 395 to 917 s each on 16 vCPUs (AMD EPYC).", "r²SCAN+rVV10 single points on a crystal at several volumes in VASP, 2 runs (2 to 6 atoms): 367 to 1,004 s each on 16 vCPUs (AMD EPYC).", "a search with the learned potential PET-MAD, 5 runs (60 atoms): 53 to 67 s each on 16 vCPUs (AMD EPYC).", "rev-vdW-DF2 relaxation of a slab in VASP, with the learned potential PET-MAD choosing the steps, 10 runs (60 atoms): 725 to 2,086 s each on 16 vCPUs (AMD EPYC, Intel Xeon).", "rev-vdW-DF2 single point on a slab in VASP, with Bader's charges by critic2, 5 runs (60 atoms): 597 to 2,483 s each on 16 vCPUs (AMD EPYC, Intel Xeon).", "RPBE, BEEF-vdW and r²SCAN+rVV10 single points on a slab in VASP, 5 runs (60 atoms): 2,307 to 5,424 s each on 16 vCPUs (AMD EPYC).", "rev-vdW-DF2 test for spin in VASP, 5 runs (60 atoms): 961 to 2,466 s each on 16 vCPUs (AMD EPYC, Intel Xeon).", "rev-vdW-DF2 relaxation of a molecule, and its single points in four functionals, in VASP, 2 runs (2 to 4 atoms): 132 to 462 s each on 16 vCPUs (AMD EPYC)."]}